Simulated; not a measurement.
{"formula": "C8H6BrN", "space_group": "P-1", "property": "refractive index and optical absorption", "method": {"name": "r²SCAN+rVV10 by independent particles, moved to HSE06's gap, without excitons, local fields, phonons or spin–orbit coupling", "program": "dft", "known_error": "In our tests on three crystals of molecules or rare-gas atoms the refractive index was 6 to 9% too high, partly because their relaxed cells are denser than the measured ones."}, "notes": ["Local fields, which are strong in a molecule or a molecular ion, would lower the index most along its bonds, and can halve the birefringence.", "The onsets rest on HSE06's gap, which is too narrow in such crystals, and leave out excitons, which lower a real edge and so take back much of that error, or reverse it. In our two tests, that gap lay 0.3 and 0.4 eV above the measured edge of absorption.", "Coordinates of k are in the reciprocal axes of the conventional cell.", "The remaining notes are on the crystal's structure and ground state.", "In a crystal of molecules, the gap in r²SCAN+rVV10 was typically 35 to 45% narrower than by G₀W₀ in our tests."], "caution": "The crystal's structure or ground state is in some doubt; see the notes after the results.", "values": {"refractive_index_at_long_wavelengths": 1.82, "electronic_permittivity": 3.31, "refractive_index_at_589_nm": 1.88, "refractive_index_at_589_nm_by_polarisation": {"at 22° from a": 1.55, "at 25° from b": 1.9, "at 39° from c": 2.13}, "birefringence_at_long_wavelengths": 0.508, "birefringence_at_589_nm": 0.577, "abbe_number": 20, "onset_of_direct_absorption_at_1_per_μm_eV": 4.53, "onset_above_band_gap_eV": 0.12, "onset_of_direct_absorption_at_10_per_μm_eV": 4.56, "direct_absorption_at_589_nm_per_μm": 0, "efficiency_of_an_ideal_solar_cell_0.5_μm_thick_by_direct_absorption_percent": 0.0}, "structure": {"cell": {"a": 7.144, "b": 7.736, "c": 8.005, "alpha": 74.05, "beta": 62.63, "gamma": 96.87}, "sites": [["C", "2i", 0.1132, 0.2617, 0.4567], ["C", "2i", 0.1564, 0.2529, 0.1297], ["C", "2i", 0.1732, 0.358, 0.2418], ["C", "2i", 0.2108, 0.3399, 0.9316], ["C", "2i", 0.2452, 0.5537, 0.1507], ["C", "2i", 0.2827, 0.5364, 0.8397], ["C", "2i", 0.2977, 0.6416, 0.9527], ["C", "2i", 0.3385, 0.6234, 0.636], ["H", "2i", -0.0627, 0.1865, 0.5505], ["H", "2i", 0.1014, 0.1009, 0.1985], ["H", "2i", 0.1483, 0.3621, 0.5183], ["H", "2i", 0.2038, 0.1588, 0.4673], ["H", "2i", 0.2003, 0.2584, 0.8442], ["H", "2i", 0.2633, 0.6368, 0.2343], ["N", "2i", 0.3837, 0.6891, 0.469], ["Br", "2i", 0.3931, 0.9066, 0.8313]], "relaxed_in": "r²SCAN+rVV10", "starting_structure": "a measured one from the Crystallography Open Database"}, "ground_state": {"method": "r²SCAN+rVV10", "program": "dft", "energy_above_hull_meV_per_atom": 311, "magnetic_order": "none"}, "notes_on_the_results": {"notes": ["Every transition is moved up by 0.78 eV, which makes the least direct gap 4.53 eV, as in HSE06. The band gap in HSE06 is 4.41 eV, and without phonons nothing is absorbed between the two.", "The transition across r²SCAN+rVV10's least direct gap, at a point near k = (0.08, −0.12, 0.1), is weak: its Kane energy 2|p|²/m is 0.73 eV, as a mean over polarisations. The first transition at that point whose mean Kane energy is 1 eV or more lies 0.37 eV higher. But absorption is strong just above that gap, so the transition across the least direct gap doesn't describe the edge.", "The polarisations' onsets lie close together: their spread, from where one reaches 1 per μm to where all do, is 0.06 eV.", "Up to 12 eV, the mean ε₂, smoothed by 0.1 eV, has peaks of 5.7 at 5.2 eV, 2.9 at 8.5 eV, 2.2 at 9.6 eV and 2.8 at 10.9 eV.", "The remaining notes are on the crystal's structure and ground state.", "The crystal's relaxation moved far from the starting structure.", "Its volume ends 8% smaller than in the measured structure from which it began. The calculation leaves out thermal and zero-point expansion."]}, "run_times": {"this_property": ["HSE06 single point with band energies (32 atoms, 18 k-points, bands at 7 k-points): 19 s on 16 vCPUs (AMD EPYC).", "r²SCAN+rVV10 single point with independent-particle optics (32 atoms, 48 k-points, 134 bands, k·p interpolation between the k-points): 20 s on 16 vCPUs (AMD EPYC).", "r²SCAN+rVV10 single point with independent-particle optics (32 atoms, 48 k-points, 1 k-point for the optics, 51 empty bands): 18 s on 16 vCPUs (AMD EPYC).", "Together these used 15 vCPU-minutes."]}}